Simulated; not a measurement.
{"formula": "Mg4Pt5Cu", "space_group": "P4/mmm", "property": "Bader charges", "method": {"name": "r²SCAN, with Bader's analysis of the density", "program": "our DFT code", "known_error": "In our tests on over 100 crystals, our DFT code's and VASP's mean charges of an element differed by 0.01 e in the median, and by about 0.3 e at most, in perchlorates, where our DFT code's match a calculation with all the electrons."}, "notes": ["Sites are numbered by element in the order of the structure's list, and are given only where an element's atoms differ by 0.05 e or more.", "A Bader charge is not an oxidation state: in a salt it's usually smaller, and in an alloy it also counts how the atoms share the space.", "Our own script averages the atoms' charges, and gives any maximum of the density on a bond between two like atoms of a non-metal or metalloid to those atoms.", "Electrons between the atoms, as in an electride, count as an atom's unless the density has a maximum there.", "The values leave out spin–orbit coupling."], "structure": {"cell": {"a": 2.953, "c": 17.234}, "sites": [["Mg", "2g", 0, 0, 0.1027], ["Mg", "2g", 0, 0, 0.3079], ["Pt", "1c", 0.5, 0.5, 0], ["Pt", "2h", 0.5, 0.5, 0.2047], ["Pt", "2h", 0.5, 0.5, 0.4086], ["Cu", "1b", 0, 0, 0.5]], "relaxed_in": "r²SCAN", "starting_structure": "a calculated one from the Alexandria database"}, "values": {"mean_charges_e": {"Mg": 1.62, "Pt": -1.38, "Cu": 0.39}, "charges_of_unlike_sites_e": {"Pt1": -1.6, "Pt2": -1.59, "Pt3": -1.05}, "mean_basin_volumes_Å3": {"Mg": 5.1, "Pt": 24.0, "Cu": 10.1}}, "ground_state": {"method": "r²SCAN", "program": "our DFT code", "energy_above_hull_meV_per_atom": 20, "magnetic_order": "none"}, "run_times": {"this_property": ["Our DFT code, r²SCAN single point with Bader charges (10 atoms, 576 k-points): 23 s on 4 vCPUs (AMD EPYC)."]}}